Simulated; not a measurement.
{"formula": "CaY2S4", "space_group": "Pnma", "property": "spin–orbit splittings at the band edges", "method": {"name": "r²SCAN with spin–orbit coupling", "program": "dft", "known_error": "In our tests on 11 semiconductors with no atom heavier than tellurium, r²SCAN's split-off energies were typically 5% under the measured ones (in Carrier and Wei, arXiv:cond-mat/0403409), while its gaps are usually too narrow, and its spin splittings have had only one test against measurement (Sakano et al., arXiv:1205.3005)."}, "notes": ["The bands, and so the gap, were made self-consistent with spin–orbit coupling, with no atom moved.", "The crystal has an inversion, which with time reversal keeps every level twofold, so no band's spins are split.", "The remaining notes are on the crystal's structure and ground state.", "The gap in r²SCAN is typically 20 to 30% too narrow, by our tests."], "caution": "The crystal's structure or ground state is in some doubt; see the notes after the results.", "values": {"r²SCAN_gap_without_the_coupling_eV": 1.93, "r²SCAN_gap_with_the_coupling_eV": 1.92, "valence_top_at": "Γ", "conduction_bottom_at": "Γ", "valence_spin_splitting_meV": 0, "valence_spin_splitting_coefficient_α_eV_Å": 0, "conduction_spin_splitting_meV": 0, "conduction_spin_splitting_coefficient_α_eV_Å": 0}, "structure": {"cell": {"a": 12.997, "b": 3.898, "c": 13.133}, "sites": [["Ca", "4c", 0.1298, 0.25, 0.0819], ["Y", "4c", 0.3541, 0.25, 0.2967], ["Y", "4c", 0.3917, 0.25, 0.9168], ["S", "4c", 0.0288, 0.25, 0.8824], ["S", "4c", 0.2442, 0.25, 0.4744], ["S", "4c", 0.2821, 0.25, 0.737], ["S", "4c", 0.4672, 0.25, 0.1173]], "relaxed_in": "r²SCAN", "starting_structure": "a calculated one from the Materials Project"}, "ground_state": {"method": "r²SCAN", "program": "dft", "energy_above_hull_meV_per_atom": 0, "magnetic_order": "none"}, "notes_on_the_results": {"notes": ["Without the coupling, neither edge is a threefold level that lies clear of the other bands, so no split-off energy is given.", "The remaining notes are on the crystal's structure and ground state.", "Learned potentials relaxed some other structures of this formula and put them higher, and DFT didn't calculate them, so one may still be lower."]}, "run_times": {"this_property": ["r²SCAN+SOC single point with band energies (28 atoms, 20 k-points, with a search for the band edges over many further k-points): 26 s on 16 vCPUs (AMD EPYC)."]}}